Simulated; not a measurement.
{"formula": "Ti2AlC", "space_group": "P6_3/mmc", "property": "optical phonons", "units": {"highest phonon at Γ without LO–TO splitting": "cm⁻¹", "highest phonon at Γ with LO–TO splitting": "cm⁻¹"}, "notes": ["The starting structure is a calculated one from the Materials Project, with 8 atoms in the primitive cell.", "Each ground state has the lowest of a few collinear magnetic orders, which needn't be the real crystal's.", "A method without structure_from relaxed the crystal itself. Its time sums all of its runs on this crystal, with any search of magnetic orders. A method with structure_from starts from that ground state, whose runs its time leaves out, and so does one with relaxed_again_from, which then relaxes the crystal by its own method. Runs on elements and free atoms, which many crystals share, are mostly left out too. Machines differ, so like runs' times can differ severalfold. K-points are counted before symmetry."], "calculated": {"learned potentials": [{"method": "PET-MAD, harmonic, on a structure that the potential relaxed and DFT didn't", "program": "the learned potential PET-MAD", "relaxed_again_from": "r²SCAN", "calculation": "harmonic phonons in a learned potential", "values": {"highest phonon at Γ without LO–TO splitting": 629}, "vCPU_hours": 0.031, "longest_run": "phonopy, phonon spectrum and thermal properties from given force constants (8 atoms): 1 s on 4 vCPUs (AMD EPYC)"}, {"method": "PET-OMAD, harmonic, on a structure that the potential relaxed and DFT didn't", "program": "the learned potential PET-OMAD", "relaxed_again_from": "r²SCAN", "calculation": "harmonic phonons in a learned potential", "values": {"highest phonon at Γ without LO–TO splitting": 660}, "vCPU_hours": 0.031, "longest_run": "phonopy, phonon spectrum and thermal properties from given force constants (8 atoms): 1 s on 4 vCPUs (AMD EPYC)"}, {"method": "PET-OMat, harmonic, on a structure that the potential relaxed and DFT didn't", "program": "the learned potential PET-OMat", "relaxed_again_from": "r²SCAN", "calculation": "harmonic phonons in a learned potential", "values": {"highest phonon at Γ without LO–TO splitting": 648}, "vCPU_hours": 0.03, "longest_run": "phonopy, phonon spectrum and thermal properties from given force constants (8 atoms): 1 s on 4 vCPUs (AMD EPYC)"}], "the local density approximation": [{"method": "LDA", "program": "our DFT code", "structure_from": "LDA", "calculation": "lattice dynamics at Γ", "qualified_as": {"highest phonon at Γ with LO–TO splitting": "the same as without the splitting, since it is a metal in LDA"}, "values": {"highest phonon at Γ without LO–TO splitting": 677, "highest phonon at Γ with LO–TO splitting": 677}, "vCPU_hours": 0.32, "longest_run": "Our DFT code, LDA DFPT Γ-point phonons with their ground state (8 atoms, 1,024 k-points): 71 s on 16 vCPUs (Intel Xeon)"}], "GGAs": [{"method": "AM05", "program": "VASP 6.6.1", "structure_from": "AM05", "calculation": "lattice dynamics at Γ", "qualified_as": {"highest phonon at Γ with LO–TO splitting": "the same as without the splitting, since it is a metal in AM05"}, "values": {"highest phonon at Γ without LO–TO splitting": 668, "highest phonon at Γ with LO–TO splitting": 668}}, {"method": "BLYP", "program": "our DFT code", "structure_from": "BLYP", "calculation": "lattice dynamics at Γ", "qualified_as": {"highest phonon at Γ with LO–TO splitting": "the same as without the splitting, since it is a metal in BLYP"}, "values": {"highest phonon at Γ without LO–TO splitting": 602, "highest phonon at Γ with LO–TO splitting": 602}, "vCPU_hours": 0.17, "longest_run": "Our DFT code, BLYP DFPT Γ-point phonons with their ground state (8 atoms, 1,024 k-points): 39 s on 16 vCPUs (AMD EPYC)"}, {"method": "PBE", "program": "our DFT code", "structure_from": "PBE", "calculation": "lattice dynamics at Γ", "qualified_as": {"highest phonon at Γ with LO–TO splitting": "the same as without the splitting, since it is a metal in PBE"}, "values": {"highest phonon at Γ without LO–TO splitting": 642, "highest phonon at Γ with LO–TO splitting": 642}, "vCPU_hours": 0.18, "longest_run": "Our DFT code, PBE DFPT Γ-point phonons with their ground state (8 atoms, 1,024 k-points): 40 s on 16 vCPUs (AMD EPYC)"}, {"method": "PBEsol", "program": "our DFT code", "structure_from": "PBEsol", "calculation": "lattice dynamics at Γ", "qualified_as": {"highest phonon at Γ with LO–TO splitting": "the same as without the splitting, since it is a metal in PBEsol"}, "values": {"highest phonon at Γ without LO–TO splitting": 665, "highest phonon at Γ with LO–TO splitting": 665}, "vCPU_hours": 0.21, "longest_run": "Our DFT code, PBEsol DFPT Γ-point phonons with their ground state (8 atoms, 1,024 k-points): 48 s on 16 vCPUs (Intel Xeon)"}, {"method": "PBEsol, harmonic, on the crystal relaxed again in that", "program": "our DFT code", "relaxed_again_from": "r²SCAN", "calculation": "harmonic phonons", "values": {"highest phonon at Γ without LO–TO splitting": 665}, "vCPU_hours": 4.8, "longest_run": "Our DFT code, PBEsol single point (32 atoms, 256 k-points): 86 s on 16 vCPUs (Intel Xeon)"}, {"method": "revPBE", "program": "our DFT code", "structure_from": "revPBE", "calculation": "lattice dynamics at Γ", "qualified_as": {"highest phonon at Γ with LO–TO splitting": "the same as without the splitting, since it is a metal in revPBE"}, "values": {"highest phonon at Γ without LO–TO splitting": 632, "highest phonon at Γ with LO–TO splitting": 632}, "vCPU_hours": 0.21, "longest_run": "Our DFT code, revPBE DFPT Γ-point phonons with their ground state (8 atoms, 1,024 k-points): 47 s on 16 vCPUs (AMD EPYC)"}, {"method": "RPBE", "program": "our DFT code", "structure_from": "RPBE", "calculation": "lattice dynamics at Γ", "qualified_as": {"highest phonon at Γ with LO–TO splitting": "the same as without the splitting, since it is a metal in RPBE"}, "values": {"highest phonon at Γ without LO–TO splitting": 628, "highest phonon at Γ with LO–TO splitting": 628}, "vCPU_hours": 0.24, "longest_run": "Our DFT code, RPBE DFPT Γ-point phonons with their ground state (8 atoms, 1,024 k-points): 54 s on 16 vCPUs (AMD EPYC)"}], "GGAs with dispersion forces": [{"method": "BEEF-vdW", "program": "VASP 6.6.1", "structure_from": "BEEF-vdW", "calculation": "lattice dynamics at Γ", "qualified_as": {"highest phonon at Γ with LO–TO splitting": "the same as without the splitting, since it is a metal in BEEF-vdW"}, "values": {"highest phonon at Γ without LO–TO splitting": 639, "highest phonon at Γ with LO–TO splitting": 639}}, {"method": "optB86b-vdW", "program": "VASP 6.6.1", "structure_from": "optB86b-vdW", "calculation": "lattice dynamics at Γ", "qualified_as": {"highest phonon at Γ with LO–TO splitting": "the same as without the splitting, since it is a metal in optB86b-vdW"}, "values": {"highest phonon at Γ without LO–TO splitting": 651, "highest phonon at Γ with LO–TO splitting": 651}}, {"method": "optB88-vdW", "program": "VASP 6.6.1", "structure_from": "optB88-vdW", "calculation": "lattice dynamics at Γ", "qualified_as": {"highest phonon at Γ with LO–TO splitting": "the same as without the splitting, since it is a metal in optB88-vdW"}, "values": {"highest phonon at Γ without LO–TO splitting": 637, "highest phonon at Γ with LO–TO splitting": 637}}, {"method": "PBE+D3", "program": "our DFT code", "structure_from": "PBE+D3", "calculation": "lattice dynamics at Γ", "qualified_as": {"highest phonon at Γ with LO–TO splitting": "the same as without the splitting, since it is a metal in PBE+D3"}, "values": {"highest phonon at Γ without LO–TO splitting": 664, "highest phonon at Γ with LO–TO splitting": 664}, "vCPU_hours": 0.18, "longest_run": "Our DFT code, PBE+D3 DFPT Γ-point phonons with their ground state (8 atoms, 1,024 k-points): 41 s on 16 vCPUs (AMD EPYC)"}, {"method": "rev-vdW-DF2", "program": "VASP 6.6.1", "structure_from": "rev-vdW-DF2", "calculation": "lattice dynamics at Γ", "qualified_as": {"highest phonon at Γ with LO–TO splitting": "the same as without the splitting, since it is a metal in rev-vdW-DF2"}, "values": {"highest phonon at Γ without LO–TO splitting": 649, "highest phonon at Γ with LO–TO splitting": 649}}, {"method": "revPBE+D3", "program": "our DFT code", "structure_from": "revPBE+D3", "calculation": "lattice dynamics at Γ", "qualified_as": {"highest phonon at Γ with LO–TO splitting": "the same as without the splitting, since it is a metal in revPBE+D3"}, "values": {"highest phonon at Γ without LO–TO splitting": 675, "highest phonon at Γ with LO–TO splitting": 675}, "vCPU_hours": 0.28, "longest_run": "Our DFT code, revPBE+D3 DFPT Γ-point phonons with their ground state (8 atoms, 1,024 k-points): 62 s on 16 vCPUs (Intel Xeon)"}, {"method": "rVV10", "program": "VASP 6.6.1", "structure_from": "rVV10", "calculation": "lattice dynamics at Γ", "qualified_as": {"highest phonon at Γ with LO–TO splitting": "the same as without the splitting, since it is a metal in rVV10"}, "values": {"highest phonon at Γ without LO–TO splitting": 627, "highest phonon at Γ with LO–TO splitting": 627}}, {"method": "vdW-DF-cx", "program": "VASP 6.6.1", "structure_from": "vdW-DF-cx", "calculation": "lattice dynamics at Γ", "qualified_as": {"highest phonon at Γ with LO–TO splitting": "the same as without the splitting, since it is a metal in vdW-DF-cx"}, "values": {"highest phonon at Γ without LO–TO splitting": 659, "highest phonon at Γ with LO–TO splitting": 659}}, {"method": "vdW-DF2", "program": "VASP 6.6.1", "structure_from": "vdW-DF2", "calculation": "lattice dynamics at Γ", "qualified_as": {"highest phonon at Γ with LO–TO splitting": "the same as without the splitting, since it is a metal in vdW-DF2"}, "values": {"highest phonon at Γ without LO–TO splitting": 588, "highest phonon at Γ with LO–TO splitting": 588}}, {"method": "vdW-DF3-opt2", "program": "VASP 6.6.1", "structure_from": "vdW-DF3-opt2", "calculation": "lattice dynamics at Γ", "qualified_as": {"highest phonon at Γ with LO–TO splitting": "the same as without the splitting, since it is a metal in vdW-DF3-opt2"}, "values": {"highest phonon at Γ without LO–TO splitting": 652, "highest phonon at Γ with LO–TO splitting": 652}}], "meta-GGAs": [{"method": "LAK", "program": "VASP 6.6.1", "structure_from": "LAK", "calculation": "lattice dynamics at Γ", "qualified_as": {"highest phonon at Γ with LO–TO splitting": "the same as without the splitting, since it is a metal in LAK"}, "values": {"highest phonon at Γ without LO–TO splitting": 653, "highest phonon at Γ with LO–TO splitting": 653}}, {"method": "MS2", "program": "VASP 6.6.1", "structure_from": "MS2", "calculation": "lattice dynamics at Γ", "qualified_as": {"highest phonon at Γ with LO–TO splitting": "the same as without the splitting, since it is a metal in MS2"}, "values": {"highest phonon at Γ without LO–TO splitting": 660, "highest phonon at Γ with LO–TO splitting": 660}}, {"method": "OFR2", "program": "VASP 6.6.1", "structure_from": "OFR2", "calculation": "lattice dynamics at Γ", "qualified_as": {"highest phonon at Γ with LO–TO splitting": "the same as without the splitting, since it is a metal in OFR2"}, "values": {"highest phonon at Γ without LO–TO splitting": 650, "highest phonon at Γ with LO–TO splitting": 650}}, {"method": "revTPSS", "program": "VASP 6.6.1", "structure_from": "revTPSS", "calculation": "lattice dynamics at Γ", "qualified_as": {"highest phonon at Γ with LO–TO splitting": "the same as without the splitting, since it is a metal in revTPSS"}, "values": {"highest phonon at Γ without LO–TO splitting": 662, "highest phonon at Γ with LO–TO splitting": 662}}, {"method": "r²SCAN", "program": "our DFT code", "structure_from": "r²SCAN", "calculation": "lattice dynamics at Γ", "qualified_as": {"highest phonon at Γ with LO–TO splitting": "the same as without the splitting, since it is a metal in r²SCAN"}, "values": {"highest phonon at Γ without LO–TO splitting": 651, "highest phonon at Γ with LO–TO splitting": 651}, "vCPU_hours": 0.92, "longest_run": "Our DFT code, r²SCAN DFPT Γ-point phonons with their ground state (8 atoms, 1,024 k-points): 3.5 min on 16 vCPUs (AMD EPYC)"}, {"method": "r²SCAN+D3", "program": "our DFT code", "structure_from": "r²SCAN+D3", "calculation": "lattice dynamics at Γ", "qualified_as": {"highest phonon at Γ with LO–TO splitting": "the same as without the splitting, since it is a metal in r²SCAN+D3"}, "values": {"highest phonon at Γ without LO–TO splitting": 661, "highest phonon at Γ with LO–TO splitting": 661}, "vCPU_hours": 0.38, "longest_run": "Our DFT code, r²SCAN+D3 DFPT Γ-point phonons with their ground state (8 atoms, 1,024 k-points): 86 s on 16 vCPUs (AMD EPYC)"}, {"method": "r²SCAN+D4", "program": "our DFT code", "structure_from": "r²SCAN+D4", "calculation": "lattice dynamics at Γ", "qualified_as": {"highest phonon at Γ with LO–TO splitting": "the same as without the splitting, since it is a metal in r²SCAN+D4"}, "values": {"highest phonon at Γ without LO–TO splitting": 655, "highest phonon at Γ with LO–TO splitting": 655}, "vCPU_hours": 0.14, "longest_run": "Our DFT code, r²SCAN+D4 finite-difference Γ-point phonons with their ground state (8 atoms, 1,024 k-points): 31 s on 16 vCPUs (AMD EPYC)"}, {"method": "r²SCAN+rVV10", "program": "our DFT code", "structure_from": "r²SCAN+rVV10", "calculation": "lattice dynamics at Γ", "qualified_as": {"highest phonon at Γ with LO–TO splitting": "the same as without the splitting, since it is a metal in r²SCAN+rVV10"}, "values": {"highest phonon at Γ without LO–TO splitting": 655, "highest phonon at Γ with LO–TO splitting": 655}, "vCPU_hours": 0.33, "longest_run": "Our DFT code, r²SCAN+rVV10 finite-difference Γ-point phonons with their ground state (8 atoms, 1,024 k-points): 75 s on 16 vCPUs (AMD EPYC)"}, {"method": "r²SCAN, harmonic", "program": "our DFT code", "structure_from": "r²SCAN", "calculation": "harmonic phonons", "qualified_as": {"highest phonon at Γ with LO–TO splitting": "the same as without the splitting, since it is a metal in r²SCAN"}, "values": {"highest phonon at Γ without LO–TO splitting": 650, "highest phonon at Γ with LO–TO splitting": 650}, "vCPU_hours": 8.3, "longest_run": "Our DFT code, r²SCAN single point (32 atoms, 256 k-points): 2.2 min on 16 vCPUs (Intel Xeon)"}, {"method": "r²SCAN-L", "program": "VASP 6.6.1", "structure_from": "r²SCAN-L", "calculation": "lattice dynamics at Γ", "qualified_as": {"highest phonon at Γ with LO–TO splitting": "the same as without the splitting, since it is a metal in r²SCAN-L"}, "values": {"highest phonon at Γ without LO–TO splitting": 641, "highest phonon at Γ with LO–TO splitting": 641}}, {"method": "SCAN", "program": "VASP 6.6.1", "structure_from": "SCAN", "calculation": "lattice dynamics at Γ", "qualified_as": {"highest phonon at Γ with LO–TO splitting": "the same as without the splitting, since it is a metal in SCAN"}, "values": {"highest phonon at Γ without LO–TO splitting": 662, "highest phonon at Γ with LO–TO splitting": 662}}], "hybrid functionals": [{"method": "B3LYP", "program": "our DFT code", "structure_from": "B3LYP", "calculation": "lattice dynamics at Γ", "magnetic_order_of_its_ground_state": "ferromagnetic, too faint to trust", "qualified_as": {"highest phonon at Γ with LO–TO splitting": "the same as without the splitting, since it is a metal in B3LYP"}, "values": {"highest phonon at Γ without LO–TO splitting": 634, "highest phonon at Γ with LO–TO splitting": 634}, "vCPU_hours": 14, "longest_run": "Our DFT code, B3LYP finite-difference Γ-point phonons with their ground state (8 atoms, 1,024 k-points, spin-polarised): 27 min on 32 vCPUs (AMD EPYC)"}, {"method": "HSE06", "program": "our DFT code", "structure_from": "HSE06", "calculation": "lattice dynamics at Γ", "qualified_as": {"highest phonon at Γ with LO–TO splitting": "the same as without the splitting, since it is a metal in HSE06"}, "values": {"highest phonon at Γ without LO–TO splitting": 670, "highest phonon at Γ with LO–TO splitting": 670}, "vCPU_hours": 8.9, "longest_run": "Our DFT code, HSE06 finite-difference Γ-point phonons with their ground state (8 atoms, 1,024 k-points): 17 min on 32 vCPUs (Intel Xeon)"}, {"method": "HSE06+D3", "program": "our DFT code", "structure_from": "HSE06+D3", "calculation": "lattice dynamics at Γ", "qualified_as": {"highest phonon at Γ with LO–TO splitting": "the same as without the splitting, since it is a metal in HSE06+D3"}, "values": {"highest phonon at Γ without LO–TO splitting": 698, "highest phonon at Γ with LO–TO splitting": 698}, "vCPU_hours": 7.8, "longest_run": "Our DFT code, HSE06+D3 finite-difference Γ-point phonons with their ground state (8 atoms, 1,024 k-points): 15 min on 32 vCPUs (AMD EPYC)"}, {"method": "HSEsol", "program": "our DFT code", "structure_from": "HSEsol", "calculation": "lattice dynamics at Γ", "qualified_as": {"highest phonon at Γ with LO–TO splitting": "the same as without the splitting, since it is a metal in HSEsol"}, "values": {"highest phonon at Γ without LO–TO splitting": 686, "highest phonon at Γ with LO–TO splitting": 686}, "vCPU_hours": 9.0, "longest_run": "Our DFT code, HSEsol finite-difference Γ-point phonons with their ground state (8 atoms, 1,024 k-points): 17 min on 32 vCPUs (Intel Xeon)"}, {"method": "r²SCAN0", "program": "our DFT code", "structure_from": "r²SCAN0", "calculation": "lattice dynamics at Γ", "magnetic_order_of_its_ground_state": "ferromagnetic, too faint to trust", "qualified_as": {"highest phonon at Γ with LO–TO splitting": "the same as without the splitting, since it is a metal in r²SCAN0"}, "values": {"highest phonon at Γ without LO–TO splitting": 671, "highest phonon at Γ with LO–TO splitting": 671}, "vCPU_hours": 38, "longest_run": "Our DFT code, r²SCAN0 finite-difference Γ-point phonons with their ground state (8 atoms, 1,024 k-points, spin-polarised): 71 min on 32 vCPUs (Intel Xeon)"}, {"method": "r²SCANh", "program": "our DFT code", "structure_from": "r²SCANh", "calculation": "lattice dynamics at Γ", "magnetic_order_of_its_ground_state": "ferromagnetic, too faint to trust", "qualified_as": {"highest phonon at Γ with LO–TO splitting": "the same as without the splitting, since it is a metal in r²SCANh"}, "values": {"highest phonon at Γ without LO–TO splitting": 660, "highest phonon at Γ with LO–TO splitting": 660}, "vCPU_hours": 23, "longest_run": "Our DFT code, r²SCANh finite-difference Γ-point phonons with their ground state (8 atoms, 1,024 k-points, spin-polarised): 43 min on 32 vCPUs (Intel Xeon)"}]}, "without_a_value": [{"methods": ["lattice dynamics at Γ, on PBE0 in our DFT code"], "why": "It gave no result. It stopped with an error."}, {"methods": ["the dielectric response, on r²SCAN in our DFT code"], "why": "Our set-up doesn't run it: A permittivity needs an insulator, and this crystal has no gap, or almost none. That goes by its ground state in r²SCAN, and not by the real crystal."}, {"methods": ["the dielectric response, on HSE06 in our DFT code"], "why": "Our set-up doesn't run it: A permittivity needs an insulator, and this crystal has no gap, or almost none. That goes by its ground state in HSE06, and not by the real crystal."}, {"methods": ["the dielectric response, on HSE06+D3 in our DFT code"], "why": "Our set-up doesn't run it: A permittivity needs an insulator, and this crystal has no gap, or almost none. That goes by its ground state in HSE06+D3, and not by the real crystal."}, {"methods": ["the dielectric response, on HSEsol in our DFT code"], "why": "Our set-up doesn't run it: A permittivity needs an insulator, and this crystal has no gap, or almost none. That goes by its ground state in HSEsol, and not by the real crystal."}, {"methods": ["the dielectric response, on PBE0 in our DFT code"], "why": "Our set-up doesn't run it: A permittivity needs an insulator, and this crystal has no gap, or almost none. That goes by its ground state in PBE0, and not by the real crystal."}, {"methods": ["the dielectric response, on B3LYP in our DFT code"], "why": "Our set-up doesn't run it: A permittivity needs an insulator, and this crystal has no gap, or almost none. That goes by its ground state in B3LYP, and not by the real crystal."}, {"methods": ["the dielectric response, on r²SCANh in our DFT code"], "why": "Our set-up doesn't run it: A permittivity needs an insulator, and this crystal has no gap, or almost none. That goes by its ground state in r²SCANh, and not by the real crystal."}, {"methods": ["the dielectric response, on r²SCAN0 in our DFT code"], "why": "Our set-up doesn't run it: A permittivity needs an insulator, and this crystal has no gap, or almost none. That goes by its ground state in r²SCAN0, and not by the real crystal."}, {"methods": ["the dielectric response, on LDA in our DFT code"], "why": "Our set-up doesn't run it: A permittivity needs an insulator, and this crystal has no gap, or almost none. That goes by its ground state in LDA, and not by the real crystal."}, {"methods": ["the dielectric response, on PBEsol in our DFT code"], "why": "Our set-up doesn't run it: A permittivity needs an insulator, and this crystal has no gap, or almost none. That goes by its ground state in PBEsol, and not by the real crystal."}, {"methods": ["the dielectric response, on RPBE in our DFT code"], "why": "Our set-up doesn't run it: A permittivity needs an insulator, and this crystal has no gap, or almost none. That goes by its ground state in RPBE, and not by the real crystal."}, {"methods": ["the dielectric response, on revPBE in our DFT code"], "why": "Our set-up doesn't run it: A permittivity needs an insulator, and this crystal has no gap, or almost none. That goes by its ground state in revPBE, and not by the real crystal."}, {"methods": ["the dielectric response, on BLYP in our DFT code"], "why": "Our set-up doesn't run it: A permittivity needs an insulator, and this crystal has no gap, or almost none. That goes by its ground state in BLYP, and not by the real crystal."}, {"methods": ["the dielectric response, on revPBE+D3 in our DFT code"], "why": "Our set-up doesn't run it: A permittivity needs an insulator, and this crystal has no gap, or almost none. That goes by its ground state in revPBE+D3, and not by the real crystal."}, {"methods": ["the dielectric response, on r²SCAN+rVV10 in our DFT code"], "why": "Our set-up doesn't run it: A permittivity needs an insulator, and this crystal has no gap, or almost none. That goes by its ground state in r²SCAN+rVV10, and not by the real crystal."}, {"methods": ["the dielectric response, on r²SCAN+D3 in our DFT code"], "why": "Our set-up doesn't run it: A permittivity needs an insulator, and this crystal has no gap, or almost none. That goes by its ground state in r²SCAN+D3, and not by the real crystal."}, {"methods": ["the dielectric response, on r²SCAN+D4 in our DFT code"], "why": "Our set-up doesn't run it: A permittivity needs an insulator, and this crystal has no gap, or almost none. That goes by its ground state in r²SCAN+D4, and not by the real crystal."}, {"methods": ["the dielectric response, on PBE in our DFT code"], "why": "Our set-up doesn't run it: A permittivity needs an insulator, and this crystal has no gap, or almost none. That goes by its ground state in PBE, and not by the real crystal."}, {"methods": ["the dielectric response, on PBE+D3 in our DFT code"], "why": "Our set-up doesn't run it: A permittivity needs an insulator, and this crystal has no gap, or almost none. That goes by its ground state in PBE+D3, and not by the real crystal."}]}